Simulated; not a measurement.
{"formula": "SrCeAgSe2S", "space_group": "Cmcm", "property": "Bader charges", "method": {"name": "r²SCAN+rVV10, with Bader's analysis of the density", "program": "our DFT code", "known_error": "In our tests on over 100 crystals, our DFT code's and VASP's mean charges of an element differed by 0.01 e in the median, and by about 0.3 e at most, in perchlorates, where our DFT code's match a calculation with all the electrons."}, "notes": ["A Bader charge is not an oxidation state: in a salt it's usually smaller, and in an alloy it also counts how the atoms share the space.", "Our own script averages the atoms' charges, and gives any maximum of the density on a bond between two like atoms of a non-metal or metalloid to those atoms.", "The remaining notes are on the crystal's structure and ground state.", "r²SCAN leaves the 4f electron of trivalent Ce at the Fermi level, which can make an insulator a metal. A partly filled 4f shell has several states in r²SCAN, and a calculation can end in one that is up to 0.1 eV per atom above the lowest.", "r²SCAN+rVV10 can choose the wrong magnetic order, or give one to a crystal that really has none."], "caution": "The crystal's structure or ground state is in some doubt; see the notes after the results.", "structure": {"cell": {"a": 4.233, "b": 13.614, "c": 10.659}, "sites": [["Ag", "4c", 0, 0.4773, 0.25], ["Sr", "4c", 0, 0.7426, 0.25], ["Ce", "4a", 0, 0, 0], ["Se", "8f", 0, 0.353, 0.0625], ["S", "4c", 0, 0.0845, 0.25]], "relaxed_in": "r²SCAN+rVV10", "starting_structure": "a calculated one from the Open Quantum Materials Database"}, "values": {"mean_charges_e": {"Ag": 0.16, "Sr": 1.55, "Ce": 1.79, "Se": -1.16, "S": -1.19}, "mean_basin_volumes_Å3": {"Ag": 20.1, "Sr": 19.7, "Ce": 20.2, "Se": 33.4, "S": 26.8}}, "ground_state": {"method": "r²SCAN+rVV10", "program": "our DFT code", "energy_above_hull_meV_per_atom": 13, "magnetic_order": "antiferromagnetic", "kind_of_order_is_decided_in_this_method": false}, "notes_on_the_results": {"notes": ["The remaining notes are on the crystal's structure and ground state.", "The magnetic order is undecided, since the lowest states are too close to rank with confidence.", "The gap depends on the order: in r²SCAN+rVV10 and on the same k-points, another state, with a net moment of 1.0 μB per formula unit, has a gap that is 0.06 eV narrower.", "Beside the open 4f shell of trivalent Ce, the gap in r²SCAN+rVV10 usually opens at the 4f levels, and one of this size was typically a third of HSE06's in our tests."]}, "run_times": {"this_property": ["Our DFT code, r²SCAN+rVV10 single point with Bader charges (12 atoms, 144 k-points, spin-polarised): 2.1 min on 16 vCPUs (Intel Xeon)."]}}